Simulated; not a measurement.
{"formula": "TbMn2", "space_group": "Fd-3m", "property": "orbital make-up of the electronic states", "method": {"name": "r²SCAN, with Löwdin's projections of the states", "program": "our DFT code", "known_error": "In our tests on 61 crystals, our DFT code and VASP agreed within 0.05 eV on a centre and 1 point on a share nine times in ten, but another choice of orbitals often changes a share by 10 to 60% of itself, and typically moves a centre by 0.1 eV, or by 0.3 for an early metal's d and 0.7 for a metal's p."}, "notes": ["Our DFT code projects the states on free atoms' orbitals, made orthogonal by Löwdin's method, and our own script averages over energy, so counts and shares are approximate.", "A shell's centre is the mean energy of the middle 80% of its filled states, over all its element's atoms, and its marks are the means around their 10% and 90% points. Its count includes its share of the bonds, so a formally empty shell has one too.", "Energies are from the Fermi level, and states are counted down to −12 eV, or −17 for Tb 5d. A shell may have gaps between its marks, so its centre is a mean and needn't be a level. Weight in a distant band can pull a mark far out, and the centre too.", "Densities of states are of both spins, and are converged to about 5%, except beside narrow peaks and in dips. Those at the Fermi level are averaged over about 0.1 eV, so beside a steep edge they take in its tail.", "The rest of the states lies in shells that aren't named, such as most elements' outer s, or in no orbital, as between the atoms. Most metals' empty p shells aren't projected on, so their neighbours' counts and shares take in part of that weight.", "The d shell of Tb is wide enough to take in part of the neighbours' states, so its weight in the filled states and at the Fermi level can be too high.", "The remaining notes are on the crystal's structure and ground state.", "Tb is calculated as trivalent, with its 4f electrons held in the core, so their moment and levels are left out. Its PAW file is pslibrary's, regenerated with an added f projector that was set by agreement with VASP.", "r²SCAN can give a metal moments that are too large, or that the real one lacks, and can choose the wrong order.", "r²SCAN's large moments on Mn made several metals' volumes over 5% too large in our tests."], "caution": "The crystal's structure or ground state is in some doubt; see the notes after the results.", "values": {"filled_shells": {"Tb 5d": {"electrons_per_atom": 2.5, "centre_eV": -1.68, "lower_mark_eV": -4.1, "upper_mark_eV": -0.3}, "Mn 3d": {"electrons_per_atom": 5.5, "centre_eV": -3.33, "lower_mark_eV": -4.1, "upper_mark_eV": -1.3}}, "states_at_the_fermi_level_per_eV_per_atom": 0.71, "mean_states_per_eV_per_atom_in_ranges_from_the_fermi_level": {"−1.5 to 0 eV": 0.83, "−0.3 to 0 eV": 0.81, "0 to 0.3 eV": 0.79, "0 to 1.5 eV": 1.25}, "shares_at_the_fermi_level_percent": {"Mn 3d": 46, "Tb 5d": 31, "the rest": 22}, "states_at_the_fermi_level_per_eV_per_atom_of_its_element": {"Tb 5d": 0.67, "Mn 3d": 0.49}}, "structure": {"origin_choice": 2, "cell": {"a": 7.846}, "sites": [["Tb", "8a", 0.125, 0.125, 0.125], ["Mn", "16d", 0.5, 0.5, 0.5]], "relaxed_in": "r²SCAN", "starting_structure": "a measured one from the Crystallography Open Database"}, "ground_state": {"method": "r²SCAN", "program": "our DFT code", "energy_above_hull_meV_per_atom": 0, "magnetic_order_without_4f_moments": "antiferromagnetic"}, "notes_on_the_results": {"notes": ["Within 1.5 eV of the Fermi level the density of states, per eV and atom and averaged over about 0.1 eV, is highest (1.93) at +0.75 eV. Within 1.5 eV of the Fermi level it is lowest (0.48) at the lower end of that range.", "The remaining notes are on the crystal's structure and ground state.", "Its volume ends 9% larger than in the measured structure from which it began, which is beyond the usual error.", "In its magnetic order, a distortion strains the crystal by up to 0.8% and shifts atoms by up to 0.07 Å, which is averaged out in the structure that is given."]}, "run_times": {"this_property": ["Our DFT code, r²SCAN single point with density of states (12 atoms, 245 k-points, 1,296-point k-mesh for the density of states, spin-polarised): 1.9 min on 16 vCPUs (AMD EPYC)."]}}